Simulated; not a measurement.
{"formula": "Th6RuTe2", "space_group": "P-62m", "property": "Mössbauer parameters", "of": {"nucleus": "99Ru"}, "method": {"name": "r²SCAN+rVV10", "program": "dft", "known_error": "In our tests its isomer shifts missed 11 measured ones by 0.06 mm/s on average, of a range of 1.9."}, "notes": ["The parameters are for atoms at rest. Velocities are for the γ ray of 89.4 keV. The coupling is eQVzz, for the excited level's tabulated quadrupole moment Q of +231 mb (Stone, IAEA, INDC(NDS)-0833, 2021).", "The isomer shift is against Ru metal, from the density at the nucleus by a straight line that is fitted to the measured shifts of 11 sites. Four of those are complex ions, which we calculated in salts of our own choice. We haven't compared this nucleus's calculated couplings with measured ones.", "Spin–orbit coupling is left out, which can move the gradients at and beside Th and Te. In our tests it moved some heavy elements' by next to nothing, and Bi's in Bi₂Se₃ by over half."], "structure": {"cell": {"a": 8.743, "c": 3.871}, "sites": [["Th", "3f", 0.4174, 0, 0], ["Th", "3g", 0.7576, 0, 0.5], ["Ru", "1a", 0, 0, 0], ["Te", "2d", "1/3", "2/3", 0.5]], "relaxed_in": "r²SCAN+rVV10", "starting_structure": "a calculated one from the Alexandria database"}, "values": {"sites": {"Ru": {"isomer_shift_mm_per_s": 0.13, "quadrupole_coupling_mm_per_s": 0.7, "Vzz_1e21_V_per_m2": 9.04, "asymmetry": 0, "Vzz_axis": "along c"}}}, "ground_state": {"method": "r²SCAN+rVV10", "program": "dft", "energy_above_hull_meV_per_atom": 12, "magnetic_order": "none"}, "notes_on_the_results": {"notes": ["By Löwdin's projections, Ru's d orbitals hold 7.37 electrons, and dxy + dx²−y² − (dxz + dyz)/2 − dz² is −0.01, with z along the axis of Vzz. These counts move charge from anions to cations, so they compare only between sites with like neighbours, and to about 0.03 electron. A positive imbalance makes Vzz more positive, but uneven p orbitals, which aren't counted, often outweigh it."]}, "run_times": {"this_property": ["r²SCAN+rVV10 single point with electric field gradients, 2 runs (9 atoms): 12 s (1,088 k-points) and 17 s (2,100 k-points) on 16 vCPUs (AMD EPYC).", "r²SCAN+rVV10 single point (9 atoms, 468 k-points): 31 s on 4 vCPUs (AMD EPYC).", "Together these used 9.8 vCPU-minutes."]}}